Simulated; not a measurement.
{"formula": "AgI", "space_group": "P6_3mc", "property": "the elastic constants, and the bulk, shear and Young's moduli", "method": {"name": "small strains, starting from the crystal as relaxed in AM05", "program": "VASP 6.6.1", "run_in": "AM05", "as_run": ["VASP strained the relaxed crystal, in AM05."], "in_general": "The cell is strained slightly along each independent direction, its atoms are relaxed, and the elastic constants are read from the stresses, in the ground state's own method and magnetic order. The moduli are Hill's means for a dense polycrystal at 0 K. They say how a perfect crystal gives at first, and nothing of when it yields or breaks. Our DFT code, VASP or ABINIT gives the forces and stresses, and our own scripts fit the constants to them. Outside our DFT code they also relax the atoms, and they correct VASP's stress for its cutoff."}, "notes": ["VASP strained the relaxed crystal, in AM05."], "structure": {"cell": {"a": 4.599, "c": 7.505}, "sites": [["Ag", "2b", "1/3", "2/3", 0], ["I", "2b", "1/3", "2/3", 0.3747]], "relaxed_in": "AM05", "starting_structure": "a measured one from the Crystallography Open Database"}, "values": {"bulk_modulus_in_GPa": 30, "shear_modulus_in_GPa": 7, "Young's_modulus_in_GPa": 20}, "notes_on_the_results": {"notes": ["Elastic constants in GPa (atoms relaxed under strains of about 1%, x along a and y in the plane of a and b): C₁₁ = 40.1, C₁₂ = 26.1, C₁₃ = 22.6, C₃₃ = 44.8, C₄₄ = 6.2.", "A polycrystal, by Hill's mean: bulk modulus 29.7 GPa, shear modulus 7.3 GPa, Young's modulus 20.2 GPa, Poisson's ratio 0.39."]}, "run_times": {"this_calculation": ["The learned potential PET-OMat, finite-difference Hessian to precondition DFT's relaxation, 5 runs (4 atoms): 8 to 10 s each on 4 vCPUs (Intel Xeon), summing to 44 s.", "VASP, AM05 relaxation in a fixed cell for the elastic constants, 5 runs (4 atoms, 196 k-points): from 51 s (2 steps) to 1.8 min (3 steps) on 16 vCPUs (AMD EPYC), summing to 7.0 min.", "Together these used 1.9 vCPU-hours."]}}